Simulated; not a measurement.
{"formula": "La3Zn2", "space_group": "P4/mmm", "property": "plasma frequency and Fermi velocity", "method": {"name": "r²SCAN", "program": "The DFT code and BoltzTraP2 26.3.1", "known_error": "In our tests on 28 metals, its plasma frequencies missed the measured ones by 13% in the median and were mostly too high, most of all in the magnets Fe and FeSn, at 1.7 and 2.6 times the measured."}, "notes": ["BoltzTraP2 interpolated the bands from 525 irreducible k-points. The sums over the Fermi surface are at 300 K, without spin–orbit coupling. The plasma frequency is Drude's, unscreened. All electrons are taken to have one mean free path λ, which isn't calculated. Correlations that make electrons heavier are left out.", "These are the figures of the magnetic order that is given, and can change much with that order.", "The remaining notes are on the crystal's structure and ground state.", "r²SCAN can give a metal moments that are too large, or that the real one lacks, and can choose the wrong order."], "structure": {"cell": {"a": 3.764, "c": 20.156}, "sites": [["La", "1a", 0, 0, 0], ["La", "1d", 0.5, 0.5, 0.5], ["La", "2g", 0, 0, 0.1849], ["La", "2g", 0, 0, 0.3685], ["Zn", "2h", 0.5, 0.5, 0.0922], ["Zn", "2h", 0.5, 0.5, 0.2791]], "relaxed_in": "r²SCAN", "starting_structure": "a calculated one from the Alexandria database"}, "values": {"plasma_frequency_eV": 3.34, "rms_fermi_velocity_1e5_m_per_s": 3.64, "resistivity_times_mean_free_path_1e-16_ohm_m2": 18.5, "lowest_plasma_frequency_eV": 1.61, "highest_plasma_frequency_eV": 3.93, "resistivity_times_mean_free_path_along_best_axis_1e-16_ohm_m2": 13.6, "resistivity_times_mean_free_path_along_worst_axis_1e-16_ohm_m2": 66.8}, "ground_state": {"method": "r²SCAN", "program": "dft", "energy_above_hull_meV_per_atom": 6, "magnetic_order": "antiferromagnetic"}, "notes_on_the_results": {"notes": ["The plasma frequency is 3.93 eV in the ab plane and 1.61 along c, with a root mean square of 3.34. On their own k-mesh, these sums have 0.92 states per eV and atom at the Fermi level.", "The resistivity times λ is 13.6 × 10⁻¹⁶ Ω m² in the ab plane and 66.8 along c, with a harmonic mean of 18.5."]}, "run_times": {"this_property": ["r²SCAN single point with band energies, 7 runs (10 atoms, 507 k-points, spin-polarised): from 56 s (bands at 44 k-points) to 95 s (bands at 320 k-points) on 16 vCPUs (AMD EPYC), summing to 8.3 min.", "BoltzTraP2, band interpolation and Boltzmann transport, 4 runs (10 atoms, 20 bands): from 4 s (44 irreducible k-points) to 8 s (200 irreducible k-points) on 4 vCPUs (AMD EPYC), summing to 24 s.", "Together these used 2.2 vCPU-hours."]}}